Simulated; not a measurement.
{"formula": "Y6Ru2In", "space_group": "Immm", "property": "optical response and colour of a metal", "method": {"name": "r²SCAN", "program": "dft", "known_error": "In our tests on 21 metals, its reflectance near 633 nm missed the measured one by 4 percentage points in the median, but by 19 to 28 in copper, TiN and AuAl₂, and in an earlier test by 38 in VN."}, "notes": ["The spectrum is that of independent particles, without local fields or spin–orbit coupling. The free electrons' damping isn't calculated, but taken as 0.1 eV. The transitions between bands are smeared by 0.1 eV, and their lifetimes, which would smooth peaks and dips, are left out.", "A reflectance is a flat surface's at normal incidence, and the colour is that of its mirror reflection in daylight. They and ε are means over polarisations. The film is free-standing and has that mean ε, and the sunlight is AM1.5G. The sphere is far smaller than the wavelength, and a value for a range is a mean over photon energy.", "The lowest plasmon is taken as the first energy at which ε₁ rises through zero with an ε₂ under 2, or under 5 if that zero is sharp. The strongest peak of energy loss can lie far higher. Over 8 eV ε₁ often grazes zero, so the plasmon can be many eV wide, and another zero could have counted. Its energy hasn't been tested against measurement."], "values": {"unscreened_plasma_energy_of_free_electrons_eV": 1.57, "least_unscreened_plasma_energy_over_polarisations_eV": 1.38, "polarisation_of_plasmon_and_onset": "along b", "lowest_plasmon_eV": 12.21, "interband_onset_eV": null, "reflectance_percent": {"450 nm": 56, "550 nm": 56, "633 nm": 54, "650 nm": 54}, "permittivity_at_633_nm": {"ε1": 0.78, "ε2": 21}, "interband_ε2": {"0.5 eV": 54, "0.75 eV": 35, "1 eV": 35, "1.25 eV": 32, "1.5 eV": 27, "2 eV": 21, "3 eV": 12, "5 eV": 6.0}, "colour_CIELAB": {"L*": 79, "a*": -2, "b*": 1, "C*": 2}, "sunlight_absorbed_by_an_opaque_piece_percent": 43, "daylight_through_a_10_nm_film_percent": 22, "width_of_hyperbolic_range_eV": 0.0, "absorption_of_a_small_sphere_in_water_um2_per_um3": {"400 to 700 nm": 16, "700 to 1350 nm": 4.8}, "mean_interband_ε2_from_800_to_2500_nm": 35}, "structure": {"cell": {"a": 9.413, "b": 9.631, "c": 10.406}, "sites": [["Y", "8l", 0, 0.2964, 0.2395], ["Y", "8m", 0.185, 0, 0.1717], ["Y", "8n", 0.2855, 0.3168, 0], ["Ru", "4g", 0, 0.1743, 0], ["Ru", "4i", 0, 0, 0.3768], ["In", "2b", 0, 0.5, 0.5], ["In", "2d", 0.5, 0, 0.5]], "relaxed_in": "r²SCAN", "starting_structure": "a calculated one from the Alexandria database"}, "ground_state": {"method": "r²SCAN", "program": "dft", "energy_above_hull_meV_per_atom": 4, "magnetic_order": "none"}, "notes_on_the_results": {"notes": ["The free electrons' plasma energy is 1.57 eV (1.6 along a, 1.7 along b and 1.4 along c). The plasmon is given for light polarised along b, where the crystal conducts best. That polarisation's ε₁ first rises through zero at 0.59 eV, but with an ε₂ of 36 that is too damped to count as a plasmon. The lowest zero that is sharp, or has little loss, is the plasmon at 12.21 eV.", "For light polarised along b, the ε₂ of the transitions between bands is already over 1 at 0.3 eV, the lowest energy that is looked at, so no onset is given. A clear window, in which it stays under 1 just above the plasmon, is looked for only where the plasmon lies under 5 eV.", "At 633 nm, by axis, ε is 3.5 + 21i along a, 2.6 + 18i along b and −3.7 + 22i along c. Depending on the polarisation, it reflects 52% along a, 50% along b and 59% along c, a contrast of 9 points.", "The absorption of a small sphere of it in water has no strong, clear peak between 0.5 and 5 eV, but rises to 84 μm² per μm³ by 5 eV. The sphere's plasmon needs ε₁ near −3.5 and a small ε₂.", "From 1.55 eV to 2.22 eV, ε₁ is negative for one polarisation and positive for another, and that is the widest of several such stretches. But to count as hyperbolic it has to be larger in size than ε₂ in both, and no such range is 0.05 eV wide. Within that stretch it comes nearest at 1.72 eV, where ε is 3.8 + 21i along a, 0.90 + 21i along b and −5.0 + 28i along c."]}, "run_times": {"this_property": ["r²SCAN single point with independent-particle optics (18 atoms, 5×5×5 k-mesh, 322 bands, k·p interpolation between the k-points): 71 s on 16 vCPUs (AMD EPYC)."]}}